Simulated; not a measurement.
{"formula": "Hf3ZrGa2", "space_group": "Fmm2", "property": "surface energy and work function", "of": {"face": "(1 1 1)", "terminations": ["Hf, with Ga at 0.39 Å and Zr at 0.79 Å beneath it as cut", "Hf, with Ga at 0.40 Å, Hf at 0.80 Å and Zr at 2.08 Å beneath it as cut"]}, "method": {"name": "r²SCAN on a slab", "program": "dft", "known_error": "In our r²SCAN tests, work functions were 0.2 eV too low on average and up to 0.7 (37 faces of 16 crystals), and five elements' mean surface energies within 21% of measurement; compounds' are untested."}, "notes": ["The surface stress is rough: in our test on one face of a metal, it went from 0.8 to 1.9 N/m with the mesh and the thickness.", "The cut breaks 17.5 Hf–Hf (2.94 to 3.59 Å), 14.0 Hf–Zr (3.22 to 3.57 Å), 10.5 Hf–Ga (2.85 to 2.87 Å), 3.5 Ga–Ga (2.66 Å) and 3.5 Zr–Ga (2.86 Å) bonds per nm², for the two new faces together.", "The slab's two sides differ, so its energy and stress are their means, and any pair of numbers is in the order of the terminations.", "The slab is bare and stoichiometric. A learned potential (PET-OMat) chose its cut and starting positions, from which r²SCAN relaxed it, with its middle held. A reconstruction may have been missed, and no other thickness was tried.", "The values leave out spin–orbit coupling."], "values": {"mean_surface_energy_J_per_m2": 1.95, "work_function_eV": [3.69, 3.74], "mean_tensile_surface_stress_averaged_over_directions_N_per_m": 2.0, "outer_atoms_move_out_from_slab_middle_A": [{"Hf": -0.22}, {"Hf": -0.21}]}, "structure": {"cell": {"a": 5.315, "b": 9.48, "c": 9.417}, "sites": [["Hf", "4a", 0, 0, 0], ["Hf", "8c", 0, 0.155, 0.3474], ["Zr", "4a", 0, 0, 0.693], ["Ga", "8b", 0.25, 0.25, 0.0971]], "relaxed_in": "r²SCAN", "starting_structure": "a calculated one from the Open Quantum Materials Database", "slab": {"atoms": 24, "thickness_A": 16.6, "surface_cell": {"a": 5.41, "b": 5.43, "gamma": 76.1}}}, "ground_state": {"method": "r²SCAN", "program": "dft", "energy_above_hull_meV_per_atom": 4, "magnetic_order": "none"}, "notes_on_the_results": {"notes": ["Another cut of this face gives 1.93 J/m², as the mean of its two sides."]}, "run_times": {"this_property": ["The learned potential PET-OMat, first guess at the structure, which DFT may not use (6 atoms): 8 s on 4 vCPUs (Intel Xeon).", "The learned potential PET-OMat, screening and relaxations of candidate slabs, 3 runs (at most 112 atoms): from 24 s (1 face) to 1.9 min (12 faces) on 16 vCPUs, summing to 2.9 min.", "r²SCAN relaxation in a fixed cell, 5 runs (49 k-points, cell with vacuum): from 36 s (18 atoms, 5 steps) to 2.7 min (24 atoms, 6 steps) on 16 vCPUs (Intel Xeon), summing to 7.1 min.", "r²SCAN single point, 7 runs: from 25 s (6 atoms, 1,694 k-points) to 2.3 min (24 atoms, 100 k-points, cell with vacuum) on 16 vCPUs (Intel Xeon), summing to 7.9 min.", "r²SCAN single point (6 atoms, 1,600 k-points): 4.1 min on 4 vCPUs (Intel Xeon).", "Together these used 5.1 vCPU-hours.", "These runs were for 5 cuts of its faces together."]}}